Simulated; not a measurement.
{"formula": "CaSnS3", "space_group": "Pnma", "property": "refractive index and optical absorption", "method": {"name": "r²SCAN by independent particles, moved to HSE06's gap, without excitons, local fields, phonons or spin–orbit coupling", "program": "dft", "known_error": "In our tests on 54 crystals with direct gaps over 1.2 eV, it missed the refractive index measured below the gap by 3% on average, while Abbe numbers were about a quarter too high, and absorption near the edge was often only half the measured."}, "notes": ["The onsets share the error of HSE06's gap. In our tests on 150 semiconductors to which it gave 1 to 4 eV, HSE06 missed the measured gap by 0.3 eV on average, and was up to about 1 eV too narrow in ionic ones.", "Coordinates of k are in the reciprocal axes of the conventional cell.", "The remaining notes are on the crystal's structure and ground state.", "The gap in r²SCAN is typically 20 to 30% too narrow, by our tests."], "caution": "Some of these results are doubtful; see the notes after them.", "values": {"refractive_index_at_long_wavelengths": 2.68, "electronic_permittivity": 7.17, "refractive_index_at_589_nm": 3.03, "refractive_index_at_589_nm_by_polarisation": {"along a": 3.2, "along b": 3.07, "along c": 2.83}, "birefringence_at_long_wavelengths": 0.128, "birefringence_at_589_nm": 0.368, "abbe_number": null, "onset_of_direct_absorption_at_1_per_μm_eV": 2.1, "onset_above_band_gap_eV": 0.48, "onset_of_direct_absorption_at_10_per_μm_eV": 2.77, "direct_absorption_at_589_nm_per_μm": 1.1, "efficiency_of_an_ideal_solar_cell_0.5_μm_thick_by_direct_absorption_percent": 15.4}, "structure": {"cell": {"a": 8.35, "b": 3.807, "c": 13.662}, "sites": [["Ca", "4c", 0.0592, 0.25, 0.1819], ["Sn", "4c", 0.3222, 0.25, 0.9455], ["S", "4c", 0.2018, 0.25, 0.7815], ["S", "4c", 0.3534, 0.25, 0.5118], ["S", "4c", 0.4838, 0.25, 0.1078]], "relaxed_in": "r²SCAN", "starting_structure": "a calculated one from the Alexandria database"}, "ground_state": {"method": "r²SCAN", "program": "dft", "energy_above_hull_meV_per_atom": 62, "magnetic_order": "none"}, "notes_on_the_results": {"notes": ["Every transition is moved up by 0.54 eV, which makes the least direct gap 1.96 eV, as in HSE06. The band gap in HSE06 is 1.61 eV, and without phonons nothing is absorbed between the two.", "The transition across r²SCAN's least direct gap, at a point near k = (0.12, 0, 0), is weak: its Kane energy 2|p|²/m is 0.01 eV, as a mean over polarisations (0.00 along a, 0.04 along b and 0.00 along c). The first transition at that point whose mean Kane energy is 1 eV or more lies 0.69 eV higher.", "Some polarisation reaches 1 per μm at 2.03 eV, and at 2.33 eV all of them do, a spread of 0.30 eV. By axis, it is first reached at 2.03 eV along a, 2.17 eV along b and 2.33 eV along c.", "Up to 9 eV, the mean ε₂, smoothed by 0.1 eV, has peaks of 5.6 at 3.3 eV and 14 at 6.1 eV.", "Light of 589 nm lies above the direct gap, so the index there is the real part of a complex one, which we haven't tested and which can change fast with the wavelength. The mean index rises by 0.1249 from 656 to 486 nm, for an Abbe number of 16.3, which doesn't count, since the crystal absorbs at or near those wavelengths.", "Sunlight (AM1.5G) offers 25.1 mA/cm² above the band gap of 1.61 eV, of which a film 500 nm thick on a mirror, with no reflection at its front, absorbs 12.9 by direct transitions. With only the radiative loss of a perfect absorber with that gap, a film's efficiency would be 15.4%. With so indirect a gap a real film also absorbs with a phonon's help, as silicon does, and could be far more efficient.", "The remaining notes are on the crystal's structure and ground state.", "Learned potentials relaxed some other structures of this formula and put them higher, and DFT didn't calculate them, so one may still be lower."]}, "run_times": {"this_property": ["HSE06 single point with band energies (20 atoms, 32 k-points, bands at 6 k-points): 55 s on 32 vCPUs (Intel Xeon).", "r²SCAN single point with independent-particle optics (20 atoms, 42 k-points, 186 bands, k·p interpolation between the k-points): 3.1 min on 4 vCPUs (Intel Xeon).", "r²SCAN single point with independent-particle optics (20 atoms, 42 k-points, 1 k-point for the optics, 49 empty bands): 54 s on 4 vCPUs (Intel Xeon).", "Together these used 45 vCPU-minutes."]}}